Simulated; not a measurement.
{"formula": "U2SbN2", "space_group": "I4/mmm", "property": "Bader charges", "method": {"name": "r²SCAN, with Bader's analysis of the density", "program": "our DFT code", "known_error": "In our tests on over 100 crystals, our DFT code's and VASP's mean charges of an element differed by 0.01 e in the median, and by about 0.3 e at most, in perchlorates, where our DFT code's match a calculation with all the electrons."}, "notes": ["A Bader charge is not an oxidation state: in a salt it's usually smaller, and in an alloy it also counts how the atoms share the space.", "Our own script averages the atoms' charges, and gives any maximum of the density on a bond between two like atoms of a non-metal or metalloid to those atoms.", "Electrons between the atoms, as in an electride, count as an atom's unless the density has a maximum there.", "The values leave out spin–orbit coupling.", "The remaining notes are on the crystal's structure and ground state.", "A partly filled 5f shell has several states in r²SCAN, and a calculation can end in one that is up to 0.1 eV per atom above the lowest, with another gap and another ranking of the magnetic orders. In our tests, r²SCAN's volumes for metals with moments on uranium ran from 4% too small to 7% too large. In our tests against measurement, r²SCAN bound U₂N₃ too strongly, by 0.12 to 0.15 eV per atom, though it had UN's formation energy right.", "DFT can miss strong correlation in the 5f bands of uranium, so the real states at the Fermi level may be quite different.", "r²SCAN can give a metal moments that are too large, or that the real one lacks, and can choose the wrong order."], "caution": "The crystal's structure or ground state is in some doubt; see the notes after the results.", "structure": {"cell": {"a": 3.897, "c": 12.39}, "sites": [["U", "4e", 0, 0, 0.3419], ["Sb", "2a", 0, 0, 0], ["N", "4d", 0, 0.5, 0.25]], "relaxed_in": "r²SCAN", "starting_structure": "a measured one from the Crystallography Open Database"}, "values": {"mean_charges_e": {"U": 2.08, "Sb": -1.14, "N": -1.51}, "mean_basin_volumes_Å3": {"U": 18.7, "Sb": 33.4, "N": 11.7}}, "ground_state": {"method": "r²SCAN", "program": "our DFT code", "energy_above_hull_meV_per_atom": 0, "magnetic_order": "ferromagnetic"}, "notes_on_the_results": {"notes": ["The remaining notes are on the crystal's structure and ground state.", "The ground state's moments on uranium are the spins alone, without the orbital moments that spin–orbit coupling brings. The real moments on uranium, and their order, may be quite different, and in many such metals they vanish.", "A distortion to a lower symmetry strains the crystal by up to 0.8%, which is averaged out in the structure that is given.", "Spin–orbit coupling takes the ground state's density of states at the Fermi level from 0.47 to 0.67 per eV per atom. So large a change may come from a sharp peak, and is then unreliable."]}, "run_times": {"this_property": ["Our DFT code, r²SCAN single point with Bader charges (5 atoms, 972 k-points, spin-polarised): 77 s on 4 vCPUs (AMD EPYC)."]}}